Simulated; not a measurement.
{"formula": "Sr4InGa", "space_group": "P-1", "property": "Bader charges", "method": {"name": "r²SCAN, with Bader's analysis of the density", "program": "our DFT code", "known_error": "In our tests on over 100 crystals, our DFT code's and VASP's mean charges of an element differed by 0.01 e in the median, and by about 0.3 e at most, in perchlorates, where our DFT code's match a calculation with all the electrons."}, "notes": ["Sites are numbered by element in the order of the structure's list, and are given only where an element's atoms differ by 0.05 e or more.", "A Bader charge is not an oxidation state: in a salt it's usually smaller, and in an alloy it also counts how the atoms share the space.", "Our own script averages the atoms' charges, and gives any maximum of the density on a bond between two like atoms of a non-metal or metalloid to those atoms."], "caution": "Some of these results are doubtful; see the notes after them.", "structure": {"cell": {"a": 6.999, "b": 8.758, "c": 9.35, "alpha": 113.95, "beta": 102.38, "gamma": 101.97}, "sites": [["Sr", "2i", 0.0354, 0.3537, 0.2533], ["Sr", "2i", 0.1972, 0.8659, 0.3196], ["Sr", "2i", 0.3869, 0.3946, 0.6725], ["Sr", "2i", 0.4032, 0.1735, 0.9496], ["In", "2i", 0.4024, 0.7773, 0.6438], ["Ga", "2i", 0.1784, 0.49, 0.9954]], "relaxed_in": "r²SCAN", "starting_structure": "a calculated one from the Alexandria database"}, "values": {"mean_charges_e": null}, "ground_state": {"method": "r²SCAN", "program": "our DFT code", "energy_above_hull_meV_per_atom": 47, "magnetic_order": "ferrimagnetic"}, "notes_on_the_results": {"notes": ["A run for this analysis departs from the ground state's: a moment differs by 0.63 μB. So one of the two isn't converged, or they are in different states. For that reason its figures, which follow, don't count as the crystal's values.", "Bader charges, in e, as each element's mean: Sr +1.17, In −2.73 and Ga −1.93.", "Where an element's atoms differ, their charges by site are: Sr1 +1.21, Sr2 +1.21, Sr3 +1.10 and Sr4 +1.15.", "The atoms' regions have mean volumes, in Å³, of: Sr 28.2, In 79.3 and Ga 49.4.", "The remaining notes are on the crystal's structure and ground state.", "The crystal's relaxation began in space group C2/c with 12 atoms in the primitive cell, and didn't keep that symmetry.", "DFT often gives a metal weak moments that the real one lacks, so this one's may not be real."]}, "run_times": {"this_property": ["Our DFT code, r²SCAN single point with Bader charges (24 atoms, 120 k-points, spin-polarised): 31 min on 32 vCPUs (Intel Xeon)."]}}